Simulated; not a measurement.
{"material": "Cmcm ZrSi₂(001) on Fd-3m LaRu₂(110)", "family": "joints between two conductors", "design": {"substrate": "LaRu2", "film": "ZrSi2", "fit": 1}, "method": "One abrupt interface between two stoichiometric slabs in vacuum, at 0 K, with the film strained to the substrate. Each crystal was relaxed beforehand in r²SCAN+rVV10 in VASP. The learned potential PET-MAD ranked its faces and endings, and with D3 chose the arrangement, and but for a ferromagnet set the film's thinning and inner displacements and each slab's far face, which DFT holds as they are. r²SCAN+rVV10 in our DFT code (PAW, 480 eV, dipole correction) relaxed up to 6 Å on each side of the interface, and the same atoms of each slab alone, for up to three pairs of endings. The values are those of the pair with the highest work of separation less what its two cuts cost in the potential.", "check_against_measurements": {"summary": "The works were compared with published values for 30 pairs. The 6 pairs of solid elements, whose values rest on estimated surface energies, were 0.27 J/m² off (root mean square), but the 24 of a metal on a carbide, nitride or boride, mostly measured as liquid drops and then raised by 28% (the median by which the solid metals' calculated surface energies exceed their liquids' measured surface tensions), were 1.3 J/m² too high on average, and their differences hardly beat predicting none (1.15 against 1.26 J/m²). The work functions of 41 faces, nearly all of elements, were 0.31 eV off, and 0.11 eV too low on average. Works between other compounds, and the distance, are unchecked. About a fifth of the library was added after this comparison: most of its magnets, ordered alloys and semimetals, every crystal of over 24 atoms, and those with Pr, Nd or a noble gas.", "properties": {"work of separation": {"bar": "missed, with an error in a change of 1.18 J/m², against a bar of 0.45 and 1.44 for predicting no change", "least_change_taken_as_resolved": "1.45 J/m²"}, "contact potential": {"bar": "missed, with an error in a change of 0.41 eV, against a bar of 0.30 and 0.82 for predicting no change", "least_change_taken_as_resolved": "0.45 eV"}}}, "known_limit": "Where a line on other endings gives only their values, their warnings weren't printed. Such an ending may have a field, charge in its bands, next to no gap or rearranged atoms, as about half of those in a test of junctions did.", "warnings": ["Nothing tests whether the two crystals would react, or whether this interface could be grown. Other faces, endings or oxygen contents can give very different values."], "caution": "Some of these results are doubtful; see the notes after them.", "substrate": {"formula": "LaRu2", "space_group": "Fd-3m", "lattice_lengths_A": [7.657, 7.657, 7.657], "face": "(110)", "cells_in_the_ending": 1, "outer_planes_before_relaxing": "Ru₂, La₂Ru₂ at 1.4 Å, Ru₂ at 2.7 Å", "bare_work_function_eV": 3.65}, "film": {"formula": "ZrSi2", "space_group": "Cmcm", "lattice_lengths_A": [3.682, 14.811, 3.664], "face": "(001)", "cells_in_the_ending": 1, "outer_planes_before_relaxing": "ZrSi₂, ZrSi₂ at 1.8 Å", "bare_work_function_eV": 4.5}, "fit": "3 cells of ZrSi₂(001) on 2 of LaRu₂(110), with [3-10] along [1-1-2], in 82.9 Å² and 123 atoms; the film is strained by +3.4% and −2.0% in the plane and −0.1% along its normal", "values": {"work_of_separation_J_per_m2": 4.05, "shortest_distance_across_A": 2.33, "contact_potential_eV": 0.85}, "standard_errors": {}, "definitions": {"work_of_separation_J_per_m2": "The energy to part the interface into two relaxed slabs, with the film still strained.", "shortest_distance_across_A": "The shortest distance between an atom of the substrate and one of the film.", "contact_potential_eV": "The film's work function less the substrate's, on the bare faces that join."}, "search": ["the learned potential PET-MAD, with D3's dispersion, relaxed 32 placings of 3 pairs of endings, and has a work of separation of 4.18 J/m² for this one", "LaRu₂ ends, before relaxing and in one cell of its face, in Ru₂, La₂Ru₂ at 1.4 Å, Ru₂ at 2.7 Å", "ZrSi₂ ends, before relaxing and in one cell of its face, in ZrSi₂, ZrSi₂ at 1.8 Å"], "other_endings": ["in the same DFT with LaRu₂ ending in Ru, La₂Ru₂ at 1.4 Å, Ru₂ at 2.7 Å, which ranks 0.41 J/m² behind: contact potential +1.18 eV and work of separation 3.57 J/m²", "in the same DFT with LaRu₂ ending in La₂Ru₂, Ru₂ at 1.4 Å, La₂Ru₂ at 2.7 Å, which ranks 1.30 J/m² behind: contact potential +1.64 eV and work of separation 2.77 J/m²"], "bonding": "shortest distance across 2.33 Å (Si–Ru, the film's atom first); contacts within 1.17 times their covalent radii and 0.7 Å of both atoms' shortest: Si–Ru 20.5 per nm² at 2.33–2.55 Å, Zr–Ru 6.0 per nm² at 2.47–2.83 Å, Si–La 2.4 per nm² at 2.92–2.93 Å, Zr–La 1.2 per nm² at 3.46 Å", "structure": {"cell_A": [[5.415, 7.657, 0.0], [-5.415, 7.657, 0.0], [0.0, 0.0, 38.4]], "symbols": "La La Ru Ru Ru Ru La La Ru Ru Ru Ru La La Ru Ru Ru Ru La La Ru Ru Ru Ru La La Ru Ru Ru Ru La La Ru Ru Ru Ru La La Ru Ru Ru Ru La La Ru Ru Ru Ru La La Ru Ru Ru Ru La La Ru Ru Ru Ru Zr Si Si Zr Si Si Zr Si Si Zr Si Si Zr Si Si Zr Si Si Zr Si Si Zr Si Si Zr Si Si Zr Si Si Zr Si Si Zr Si Si Zr Si Si Zr Si Si Zr Si Si Zr Si Si Zr Si Si Zr Si Si Zr Si Si Zr Si Si Zr Si Si", "substrate_atoms": 60, "positions_from_the_learned_potential_A": [[0.03, 6.19, 6.78], [-2.65, 11.04, 6.79], [-1.3, 8.65, 7.2], [-4.01, 8.61, 7.2], [2.75, 6.73, 8.36], [0.06, 2.86, 8.37], [-2.68, 9.62, 9.79], [0.03, 15.27, 9.79], [1.4, 4.79, 9.45], [-1.33, 12.44, 9.47], [0.01, 2.92, 11.02], [2.73, 6.65, 11.02], [-0.0, 5.74, 12.35], [2.71, 3.83, 12.35], [-1.35, 8.61, 12.35], [-4.06, 8.61, 12.35], [2.71, 6.7, 13.7], [-0.0, 2.87, 13.7], [-2.7, 9.57, 15.06], [0.01, 15.2, 14.93], [1.38, 4.85, 15.12], [-1.42, 12.27, 15.04], [-0.0, 2.86, 16.2], [2.71, 6.75, 16.32], [0.02, 6.15, 17.77], [2.34, 3.58, 18.02], [-1.44, 8.63, 18.16], [-4.19, 8.58, 17.64], [3.24, 6.48, 18.8], [0.01, 1.96, 20.18], [0.03, 13.85, 6.78], [2.77, 11.04, 6.79], [4.11, 8.65, 7.2], [1.4, 8.61, 7.2], [-2.67, 6.73, 8.36], [0.06, 10.52, 8.37], [2.74, 9.62, 9.79], [0.03, 7.61, 9.79], [1.4, 12.45, 9.45], [-1.33, 4.78, 9.47], [0.01, 10.58, 11.02], [-2.69, 6.65, 11.02], [-0.0, 13.4, 12.35], [-2.71, 3.83, 12.35], [4.06, 8.61, 12.35], [1.35, 8.61, 12.35], [-2.71, 6.7, 13.7], [0.0, 10.53, 13.7], [2.69, 9.58, 15.07], [0.0, 7.81, 15.11], [1.44, 12.29, 15.0], [-1.35, 4.84, 15.14], [-0.01, 10.38, 16.54], [-2.66, 6.74, 16.33], [0.02, 13.1, 17.39], [-2.31, 3.58, 18.03], [4.22, 8.59, 17.63], [1.48, 8.62, 18.17], [-3.2, 6.48, 18.8], [0.02, 10.83, 19.22], [0.02, 14.26, 31.33], [0.02, 4.48, 31.62], [-3.59, 8.71, 31.3], [1.82, 3.35, 29.7], [-3.59, 5.67, 29.59], [0.02, 1.14, 29.64], [0.02, 14.27, 27.77], [0.02, 4.15, 27.79], [-3.59, 8.81, 27.75], [1.82, 3.32, 25.96], [-3.59, 5.74, 25.96], [0.02, 1.13, 25.96], [0.02, 14.3, 24.16], [0.02, 4.02, 24.16], [-3.56, 8.84, 24.06], [1.87, 3.38, 22.23], [-3.67, 5.71, 22.35], [0.02, 1.23, 22.44], [0.02, 14.55, 20.48], [0.02, 4.34, 20.3], [-3.17, 8.73, 19.91], [-1.79, 6.6, 31.33], [-1.79, 12.14, 31.62], [0.02, 8.71, 31.3], [0.02, 11.01, 29.7], [0.02, 5.67, 29.59], [-1.79, 8.8, 29.64], [-1.79, 6.61, 27.77], [-1.79, 11.8, 27.79], [0.02, 8.81, 27.75], [0.02, 10.98, 25.96], [0.02, 5.74, 25.96], [-1.79, 8.79, 25.96], [-1.79, 6.59, 24.14], [-1.78, 11.83, 24.14], [0.02, 8.8, 24.09], [0.02, 11.01, 22.28], [0.02, 5.48, 22.42], [-1.78, 8.82, 22.3], [-1.69, 6.53, 20.75], [-1.6, 12.23, 20.29], [0.02, 8.69, 20.15], [1.82, 6.6, 31.33], [1.82, 12.14, 31.62], [3.63, 8.71, 31.3], [-1.79, 3.35, 29.7], [3.63, 5.67, 29.59], [1.82, 8.8, 29.64], [1.82, 6.61, 27.77], [1.82, 11.8, 27.79], [3.63, 8.81, 27.75], [-1.79, 3.32, 25.96], [3.63, 5.74, 25.96], [1.82, 8.79, 25.96], [1.82, 6.59, 24.14], [1.81, 11.83, 24.14], [3.6, 8.84, 24.06], [-1.84, 3.38, 22.23], [3.7, 5.71, 22.35], [1.81, 8.82, 22.3], [1.72, 6.52, 20.75], [1.63, 12.23, 20.3], [3.2, 8.73, 19.92]], "relaxed_positions_A": [[0.03, 6.19, 6.78], [-2.65, 11.04, 6.79], [-1.3, 8.65, 7.2], [-4.01, 8.61, 7.2], [2.75, 6.73, 8.36], [0.06, 2.86, 8.37], [-2.68, 9.62, 9.79], [0.03, 15.27, 9.79], [1.4, 4.79, 9.45], [-1.33, 12.44, 9.47], [0.01, 2.92, 11.02], [2.73, 6.65, 11.02], [0.0, 5.74, 12.35], [2.71, 3.83, 12.35], [-1.35, 8.61, 12.35], [-4.06, 8.61, 12.35], [2.71, 6.7, 13.7], [0.0, 2.87, 13.7], [-2.7, 9.57, 15.04], [0.0, 15.23, 14.9], [1.34, 4.88, 15.14], [-1.44, 12.27, 15.03], [0.0, 2.85, 16.21], [2.66, 6.74, 16.38], [0.01, 6.12, 17.78], [2.3, 3.56, 17.97], [-1.44, 8.66, 18.23], [-4.2, 8.53, 17.69], [3.23, 6.45, 18.82], [0.01, 1.95, 20.24], [0.03, 13.85, 6.78], [2.77, 11.04, 6.79], [4.11, 8.65, 7.2], [1.4, 8.61, 7.2], [-2.67, 6.73, 8.36], [0.06, 10.52, 8.37], [2.74, 9.62, 9.79], [0.03, 7.61, 9.79], [1.4, 12.45, 9.45], [-1.33, 4.78, 9.47], [0.01, 10.58, 11.02], [-2.69, 6.65, 11.02], [0.0, 13.4, 12.35], [-2.71, 3.83, 12.35], [4.06, 8.61, 12.35], [1.35, 8.61, 12.35], [-2.71, 6.7, 13.7], [0.0, 10.53, 13.7], [2.71, 9.56, 15.04], [0.0, 7.79, 15.06], [1.45, 12.26, 15.03], [-1.33, 4.88, 15.15], [0.01, 10.32, 16.65], [-2.64, 6.73, 16.38], [0.01, 13.15, 17.32], [-2.28, 3.56, 17.97], [4.23, 8.54, 17.69], [1.46, 8.66, 18.23], [-3.2, 6.44, 18.82], [0.01, 10.86, 19.24], [0.02, 14.24, 31.4], [0.02, 4.46, 31.69], [-3.59, 8.69, 31.37], [1.82, 3.33, 29.77], [-3.59, 5.65, 29.66], [0.02, 1.12, 29.71], [0.01, 14.25, 27.84], [0.01, 4.13, 27.86], [-3.59, 8.79, 27.82], [1.82, 3.3, 26.03], [-3.6, 5.72, 26.03], [0.01, 1.11, 26.03], [0.01, 14.27, 24.2], [0.01, 4.01, 24.21], [-3.57, 8.81, 24.11], [1.86, 3.35, 22.28], [-3.65, 5.67, 22.38], [0.01, 1.18, 22.47], [0.01, 14.46, 20.53], [0.01, 4.33, 20.35], [-3.2, 8.73, 19.94], [-1.79, 6.58, 31.4], [-1.79, 12.12, 31.69], [0.02, 8.69, 31.37], [0.01, 10.99, 29.77], [0.02, 5.65, 29.66], [-1.79, 8.78, 29.71], [-1.79, 6.59, 27.84], [-1.79, 11.78, 27.86], [0.02, 8.79, 27.82], [0.01, 10.96, 26.03], [0.01, 5.72, 26.03], [-1.79, 8.77, 26.03], [-1.8, 6.56, 24.2], [-1.79, 11.83, 24.2], [0.01, 8.79, 24.14], [0.01, 11.02, 22.32], [0.01, 5.49, 22.47], [-1.77, 8.8, 22.34], [-1.67, 6.54, 20.76], [-1.68, 12.15, 20.34], [0.01, 8.75, 20.22], [1.82, 6.58, 31.4], [1.82, 12.12, 31.69], [3.63, 8.69, 31.37], [-1.79, 3.33, 29.77], [3.63, 5.65, 29.66], [1.82, 8.78, 29.71], [1.82, 6.59, 27.84], [1.82, 11.78, 27.86], [3.63, 8.79, 27.82], [-1.79, 3.3, 26.03], [3.62, 5.72, 26.03], [1.82, 8.77, 26.03], [1.82, 6.56, 24.2], [1.82, 11.83, 24.2], [3.6, 8.82, 24.11], [-1.84, 3.35, 22.28], [3.67, 5.67, 22.38], [1.8, 8.8, 22.34], [1.7, 6.54, 20.76], [1.71, 12.15, 20.35], [3.23, 8.74, 19.94]], "largest_force_eV_per_A": 0.068}, "notes_on_the_results": {"warnings": ["The interface has rearranged, moving an atom of Ru in LaRu₂ by 1.4 Å. The work includes that, and another search could end elsewhere."]}, "run_times": ["structure search with the learned potential PET-MAD and D3 (123 atoms): 270 s on 16 vCPUs (AMD EPYC).", "r²SCAN+rVV10 relaxation of a slab in our DFT code, 8 runs (60 to 123 atoms): 62 to 434 s each on 16 vCPUs (AMD EPYC, Intel Xeon).", "r²SCAN+rVV10 single point of a slab in our DFT code, 7 runs (60 to 123 atoms): 37 to 349 s each on 16 vCPUs (AMD EPYC, Intel Xeon)."]}